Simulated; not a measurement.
{"formula": "La2Bi0.467Te0.533O2", "space_group": "I4/mmm", "property": "random alloy", "of": {"alloy": "La2Bi1-xTexO2", "x": 0.533}, "method": {"name": "r²SCAN on a special quasirandom cell of 75 atoms, at 0 K and without the entropy of mixing", "program": "The DFT code, and icet 4.0 for the arrangement", "known_error": "We have no test on such alloys, and in our tests on eight alloys of two metals, the mixing energy missed the measured or fitted one by 17 meV per atom on average, and by 48 in Cu–Au."}, "notes": ["Bi and Te differ by an odd number of valence electrons. The cell has no spin and no defect to compensate that, where a real alloy may trap or compensate its carriers.", "Neither end member was found to have moments, and the cell was calculated without spin.", "The cell has only 15 shared sites, so it is a rough stand-in for a random alloy.", "Our list of phases has no other structure of this formula, so none was compared."], "values": {"mixing_energy_meV_per_atom": 18.9, "interaction_parameter_eV_per_shared_site": 0.381, "formation_energy_eV_per_atom": -3.109, "density_g_per_cm3": 6.78, "volume_Å3_per_atom": 23.29, "volume_above_vegards_law_percent": 1.1}, "structure": {"cell": {"a": 4.124, "c": 13.693}, "sites": [["La", "4e", 0, 0, 0.3372], [{"Bi": 0.467, "Te": 0.533}, "2a", 0, 0, 0], ["O", "4d", 0, 0.5, 0.25]], "relaxed_in": "r²SCAN", "starting_structure": "one between the relaxed La2BiO2 and La2O2Te, both begun in the structure of La2BiO2, which is a calculated one from the Materials Project"}, "ground_state": {"method": "r²SCAN", "program": "dft", "energy_above_hull_meV_per_atom": 19}, "notes_on_the_results": {"notes": ["The cell has no gap in r²SCAN, so HSE06 wasn't run.", "By a learned potential, La2BiO2 would distort in this structure and gain 7 meV per atom. Its energy and volume leave that out, while the alloy's cell was free to distort, so the mixing energy may be too low, and the departure from Vegard's law may be the distortion's.", "The mixing energy takes the end members on the cell's own k-points, and would be 18.8 meV per atom with them on their usual meshes. In our tests on small cells of metals, the k-points left errors of up to 4 meV per atom in the mixing energy.", "The structure is the supercell's average, in La2BiO2's symmetry, and the atoms lie up to 0.51 Å from its sites. A learned potential took the relaxation's first steps, and DFT finished it.", "The formation energy is relative to double hcp La, rhombohedral Bi, trigonal Te and O₂ molecules."]}, "run_times": {"this_property": ["r²SCAN single point, 9 runs (5 atoms): from 4 s (288 k-points, light settings) to 51 s (960 k-points) on 4 vCPUs (AMD EPYC), summing to 2.4 min.", "r²SCAN single point (75 atoms, 4×4×4 k-mesh): 14 min on 16 vCPUs (AMD EPYC).", "r²SCAN relaxation, 3 runs: from 21 s (5 atoms, 400 k-points, spin-polarised, 5 steps) to 34 min (75 atoms, 3×3×3 k-mesh, 6 steps) on 16 vCPUs, summing to 35 min.", "r²SCAN relaxation (5 atoms, 100 k-points, 6 steps): 10 s on 4 vCPUs (AMD EPYC).", "r²SCAN single point with band energies, 4 runs (5 atoms): from 2 s (100 k-points, bands at 10 k-points) to 9 s (400 k-points, bands at 172 k-points) on 4 vCPUs, summing to 19 s.", "r²SCAN single point with density of states (5 atoms, 147 k-points, 1,176-point k-mesh for the density of states): 9 s on 4 vCPUs (Intel Xeon 6975P-C).", "r²SCAN+SOC single point with density of states (5 atoms, 147 k-points, 1,176-point k-mesh for the density of states): 61 s on 4 vCPUs (Intel Xeon 6975P-C).", "The learned potential PET-MAD, first guess at the structure, which DFT may not use (5 atoms): 11 s on 4 vCPUs (Intel Xeon).", "The learned potential PET-MAD, relaxations of the shaken end members, with the choice of their supercell (75 atoms): 81 s on 4 vCPUs (Intel Xeon).", "icet and the learned potential PET-MAD, search for a special quasirandom structure, and its relaxation to start DFT from (75 atoms): 37 s on 4 vCPUs (Intel Xeon).", "r²SCAN relaxation, unconverged (75 atoms, 3×3×3 k-mesh, 6 steps): 56 min on 16 vCPUs (Intel Xeon).", "Together these used 29 vCPU-hours.", "Of these, the runs added for a random alloy's supercell (methods run: r²SCAN, a learned potential) used 28 vCPU-hours.", "A calculation may also rest on runs that weren't added for it.", "Its runs, timed or not, include those on its pure end members."]}}